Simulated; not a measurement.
{"material": "A free film of polar orthorhombic (Pca2₁) HfO2 with (100) faces, 8 layers of cations thick, at its crystal's own lattice, with 2 × (H2O taken up) on each face of the cell", "series": ["A free film of polar orthorhombic (Pca2₁) HfO2 with (100) faces, 8 layers of cations thick, at its crystal's own lattice, with both faces ended alike. What changes is the ending.", "A free film of polar orthorhombic (Pca2₁) HfO2 with (100) faces, at its crystal's own lattice, with 2 × (H2O taken up) on each face of the cell. What changes is the thickness.", "A free film of HfO2 with faces that come from the fluorite cube's {100}, 8 layers of cations thick, at its crystal's own lattice, with 2 × (H2O taken up) on each face of the cell. What changes is the phase and its face.", "A free film of a compound in the phase polar orthorhombic (Pca2₁) with (100) faces, 8 layers of cations thick, at its crystal's own lattice, with 2 × (H2O taken up) on each face of the cell. What changes is the compound."], "method": "Plane-wave PAW DFT in VASP 6.6.1, with static nuclei and a 600 eV cutoff, on a neutral periodic film of Hf16O36H8 with 14 Å of vacuum and a dipole correction. It was cut from the crystal's r²SCAN+rVV10 structure (indexed on a cell of 5.225, 5.015 and 5.038 Å at 90.0°, 90.0° and 90.0°), with a face of 5.015 × 5.038 Å at 90.0°. Energies are on a 2×2 k-mesh that is shifted off Γ. Levels are on a 2×2 one with Γ, which can miss a band's edge, and so are HSE06's energies, as differences from r²SCAN+rVV10's. One-shot HSE06 is HSE06's energy and levels on r²SCAN+rVV10's orbitals, without self-consistency. There is no vibrational energy, substrate or electrode. The learned potential PET-MAD, with an electrostatic term of ours, relaxed 732 arrangements of a face on 1 cut of the crystal, with the inside held, and then 48 whole films. It also relaxed 4 starts made from the forms that like films take at another thickness or strain, in a smaller cell or in a like compound. With steps from PET-MAD, r²SCAN+rVV10 relaxed 6 structures, and this is the lowest that keeps the phase. The others ended +0.01, +0.01, +0.02, +0.02 and +0.02 eV from it. No larger cell was searched, and no other phase unless this film or a like one fell into it. Every atom was free, with no symmetry. The other functionals' values are single points on that structure and on its crystal's. By our own marks, a film keeps its phase if at most a twentieth of its middle layers' bonds break, as few are new, and as vectors they lie within 0.35 Å of the crystal's on average. A bond that moves by over 1.2 Å counts as broken.", "known_errors": ["r²SCAN+rVV10's adsorption energies of water, with no vibrations, against 10 heats measured on oxides' powders: 39% off on average (our mark is 25%), and 10 are too large in size; the changes between them are 59% off (mark 50%), and 26 of 33 go the right way. This missed our marks.", "r²SCAN+rVV10's adsorption energies of water and ammonia, with no vibrations, against 6 from thermal desorption off single faces of TiO2 and MgO: 24% off on average (our mark is 25%), and 5 are too large in size; the changes between them are 40% off (mark 50%), and 6 of 6 go the right way. This met our marks.", "r²SCAN+rVV10's surface energies with water, against 7 measured on powders: 62% off on average (our mark is 25%), and 0 are too large in size; the changes between them are 92% off (mark 50%), and 13 of 17 go the right way. This missed our marks.", "The crystals' ionisation energies in HSE06, one-shot or self-consistent, against 9 from photoemission on oxides and GaN: 7% off on average (our mark is 10%), and 3 are too large in size; the changes between them are 71% off (mark 50%), and 24 of 27 go the right way. This missed our marks.", "A search with twice the effort, from another seed, found a lower form, by over 0.02 J/m², in 3 of 34 films with an ending or moved ions that keep their phase. The largest gain was 0.09 J/m², or 8% of their mean surface energy.", "The records give the forms so found, but a film with no such start may have missed as much.", "With hydrogen on the faces, the levels depend on which of several nearly tied arrangements is lowest. In 33 of our first 94 watered films with several forms, those within 0.1 eV of each other differed by over 0.5 eV in the vacuum's step, and by up to 1.9 eV, or 30% of an ionisation energy.", "In PBEsol, Quantum ESPRESSO's energies for each area differ from VASP's by 1.1% on average, in 82 of our bare films.", "On average over the 348 of our bare HfO2 films that had both, one-shot HSE06 differs from self-consistent HSE06 by 0.3% in the energy for each area, +0.05 eV (+0.6%) in the ionisation energy and +0.13 eV (+2.5%) in the gap.", "Another code, our DFT code, with its own PAW files, puts the polar, antipolar and tetragonal crystals' r²SCAN+rVV10 energies over the monoclinic's within 2.1 meV per cation of VASP's, and within 3.5%."], "thickness_at_the_crystal's_density_nm": 2.09, "r²SCAN+rVV10_phase": "Of the 70 bonds that its middle has as cut, it has broken 0, and it has made 0 new. As vectors they lie 0.02 Å from the crystal's. The coordination there is 6.8. So it keeps its phase.", "energies": {"about": "The film's energy over that of its crystal and the gases, for the area of its two faces, so it's their mean. The cell takes up 4 H2O, as free molecules at 0 K.", "surface_energy_J_per_m2": {"r²SCAN+rVV10": -0.05, "r²SCAN": -0.101, "PBEsol": -0.175, "LDA": -0.479, "one-shot HSE06": 0.024, "HSE06": 0.019}, "the_compound's_usual_phase": "monoclinic (P2₁/c)", "the_film's_energy_over_that_phase's_crystal_and_the_gases_meV_per_cation": {"r²SCAN+rVV10": 34.9, "r²SCAN": 41.7, "PBEsol": 25.5, "LDA": -45.9, "one-shot HSE06": 76.7, "HSE06": 76.1}, "its_own_crystal's_part_of_that_meV_per_cation": {"r²SCAN+rVV10": 44.8, "r²SCAN": 61.7, "PBEsol": 60.0, "LDA": 48.6, "one-shot HSE06": 71.9, "HSE06": 72.4}, "coverage": "7.92 × (H2O taken up) per nm²", "energy_of_the_change_from_the_bare_film_eV": {"for": "each (H2O taken up)", "r²SCAN+rVV10": -1.611, "r²SCAN": -1.427, "PBEsol": -1.429, "LDA": -1.888, "one-shot HSE06": -1.194, "HSE06": -1.194, "methods_agree_on_the_sign": "yes"}}, "r²SCAN+rVV10_stress": {"about": "The film's stress beyond its crystal's, as the mean of its two faces. It's positive where a face would shrink, and x is along the cell's first axis.", "surface_stress_N_per_m": {"xx": 0.54, "yy": -1.26, "xy": -1.34}}, "r²SCAN+rVV10_polarisation": {"cations'_mean_shift_against_the_anions_along_x_y_and_the_normal_A": {"in_the_crystal": [0.0, -0.287, 0.0], "in_the_film's_middle": [0.001, -0.284, 0.0]}, "about_that_shift": "The film's is the crystal's, plus the mean change in each middle cation's offset from the centre of the 8 anions that are its nearest in the unstrained crystal.", "that_shift_in_the_middle_along_the_crystal's_as_percent_of_it": 99}, "levels_eV": {"the_top's_vacuum_over_the_bottom's": {"r²SCAN+rVV10": -0.01, "r²SCAN": -0.01, "PBEsol": 0.0, "LDA": 0.0, "HSE06": -0.01}, "about_the_edges": "Against the vacuum beside each face. The film's own edges are its last filled and first empty levels, wherever in the film they lie. The crystal's edges are those of the bulk, placed by the mean potential at the middle layers' cations, so they leave out surface states and confinement.", "the_film's_own_edges": {"r²SCAN+rVV10": {"top": {"ionisation_energy": 6.31, "electron_affinity": 1.26}, "bottom": {"ionisation_energy": 6.31, "electron_affinity": 1.27}, "gap": 5.05}, "one-shot HSE06": {"top": {"ionisation_energy": 7.07, "electron_affinity": 0.77}, "bottom": {"ionisation_energy": 7.07, "electron_affinity": 0.77}, "gap": 6.3}, "HSE06": {"top": {"ionisation_energy": 7.04, "electron_affinity": 0.83}, "bottom": {"ionisation_energy": 7.05, "electron_affinity": 0.84}, "gap": 6.21}}, "the_crystal's_edges": {"r²SCAN+rVV10": {"top": {"ionisation_energy": 6.25, "electron_affinity": 1.26}, "bottom": {"ionisation_energy": 6.25, "electron_affinity": 1.26}, "gap": 4.99}, "one-shot HSE06": {"top": {"ionisation_energy": 7.0, "electron_affinity": 0.76}, "bottom": {"ionisation_energy": 7.0, "electron_affinity": 0.76}, "gap": 6.24}, "HSE06": {"top": {"ionisation_energy": 6.98, "electron_affinity": 0.83}, "bottom": {"ionisation_energy": 6.98, "electron_affinity": 0.83}, "gap": 6.15}}, "change_in_the_crystal's_ionisation_energy_from_the_bare_film_as_the_faces'_mean": {"r²SCAN+rVV10": -1.79, "one-shot HSE06": -1.79, "HSE06": -1.81, "methods_agree_on_the_sign": "yes"}}, "r²SCAN+rVV10_structure": {"about": "Coordinations are Hoppe's effective ones, with their weighted bond lengths. An anion's charge is Bader's, with its hydrogens'. A face's anions are those down to 1.2 Å under its outer layer of cations.", "space_group_within_0.05_A": "Pc", "its_cut_leaves_two_like_faces": true, "the_crystal": {"coordination": 6.8, "bond_A": 2.131, "bader_charge_e": 2.66, "anions": ["4 O on 3 cations at 2.10 Å, -1.32 e", "4 O on 4 cations at 2.17 Å, -1.34 e"]}, "layers_of_cations_from_the_top": {"coordination": [6.6, 6.7, 6.8, 6.8, 6.8, 6.8, 6.7, 6.6], "bond_A": [2.126, 2.128, 2.13, 2.13, 2.13, 2.13, 2.128, 2.126], "bader_charge_e": [2.65, 2.66, 2.66, 2.66, 2.66, 2.66, 2.66, 2.65]}, "spacings_between_them_A": [2.635, 2.617, 2.615, 2.614, 2.615, 2.617, 2.635], "their_changes_from_the_crystal's_percent": [0.9, 0.2, 0.1, 0.1, 0.1, 0.2, 0.9], "each_face's_anions_and_any_foreign_ones_inside": {"top": ["1 O on 2 cations at 2.01 Å, -1.26 e", "1 O on 3 cations at 2.12 Å, -1.33 e", "2 OH on 2 cations at 2.19 Å, -0.70 e", "1 OH2 on 1 cation at 2.30 Å, +0.02 e"], "bottom": ["1 O on 2 cations at 2.01 Å, -1.26 e", "1 O on 3 cations at 2.12 Å, -1.33 e", "2 OH on 2 cations at 2.19 Å, -0.70 e", "1 OH2 on 1 cation at 2.30 Å, +0.02 e"]}, "cell_A": [[5.015, 0.0, 0.0], [0.0, 5.038, 0.0], [0.0, 0.0, 37.1]], "fractional_positions": {"H": "0.9942 0.0126 0.8115; 0.5251 0.5667 0.8020; 0.8468 0.2752 0.7986; 0.2218 0.7501 0.7719; 0.2219 0.2497 0.2281; 0.8470 0.7748 0.2014; 0.5252 0.0662 0.1980; 0.9945 0.5122 0.1885", "O": "0.0243 0.1925 0.8037; 0.5880 0.4562 0.7826; 0.4674 0.9491 0.7759; 0.0722 0.6234 0.7674; 0.9275 0.1152 0.7306; 0.4544 0.4999 0.7143; 0.4654 0.0035 0.7075; 0.9271 0.6135 0.6950; 0.0714 0.1107 0.6580; 0.5410 0.4978 0.6435; 0.5398 0.9985 0.6382; 0.0723 0.6105 0.6244; 0.9294 0.1106 0.5872; 0.4605 0.4980 0.5728; 0.4608 0.9983 0.5681; 0.9288 0.6111 0.5538; 0.0731 0.1109 0.5167; 0.5414 0.4982 0.5023; 0.5414 0.9982 0.4977; 0.0731 0.6109 0.4833; 0.9288 0.1110 0.4462; 0.4609 0.4982 0.4319; 0.4605 0.9979 0.4272; 0.9295 0.6105 0.4128; 0.0724 0.1103 0.3756; 0.5399 0.4984 0.3618; 0.5410 0.9976 0.3565; 0.0715 0.6105 0.3420; 0.9272 0.1132 0.3050; 0.4655 0.5032 0.2925; 0.4545 0.9996 0.2857; 0.9275 0.6149 0.2694; 0.0723 0.1230 0.2326; 0.4675 0.4486 0.2241; 0.5882 0.9558 0.2174; 0.0245 0.6921 0.1963", "Hf": "0.2755 0.2474 0.7522; 0.7215 0.7551 0.7423; 0.7362 0.2527 0.6810; 0.2675 0.7486 0.6716; 0.2689 0.2479 0.6103; 0.7329 0.7486 0.6011; 0.7335 0.2481 0.5399; 0.2686 0.7480 0.5306; 0.2686 0.2480 0.4694; 0.7335 0.7481 0.4602; 0.7330 0.2485 0.3989; 0.2689 0.7478 0.3897; 0.2676 0.2484 0.3284; 0.7363 0.7524 0.3191; 0.7216 0.2548 0.2577; 0.2756 0.7470 0.2478"}}, "run_times": ["a crystal's r²SCAN+rVV10 relaxation in VASP, with steps from PET-MAD (12 atoms): 430 s on 8 vCPUs (AMD EPYC).", "a search of the faces with the learned potential PET-MAD, 5 runs (48 to 60 atoms): 123 to 553 s each on 16 vCPUs (Intel Xeon).", "a film's r²SCAN+rVV10 relaxation in VASP, with steps from PET-MAD, 8 runs (48 to 60 atoms): 431 to 2,129 s each on 16 vCPUs (AMD EPYC).", "relaxations with the learned potential PET-MAD, 4 runs (48 to 60 atoms): 42 to 62 s each on 8 vCPUs (AMD EPYC).", "a film's single points in VASP, in r²SCAN+rVV10, r²SCAN, PBEsol and the LDA, with Bader's charges by critic2, 2 runs (48 to 60 atoms): 818 to 914 s each on 16 vCPUs (AMD EPYC).", "a film's one-shot HSE06 single point in VASP, after one in r²SCAN+rVV10, 2 runs (48 to 60 atoms): 489 to 896 s each on 16 vCPUs (AMD EPYC).", "a film's HSE06 single point in VASP, after one in r²SCAN+rVV10, 2 runs (48 to 60 atoms): 2,836 to 3,725 s each on 32 vCPUs (AMD EPYC, Intel Xeon).", "a crystal's single points in VASP, in r²SCAN+rVV10, r²SCAN, PBEsol and the LDA, with Bader's charges by critic2, 2 runs (12 atoms): 174 to 257 s each on 8 vCPUs (AMD EPYC).", "a crystal's one-shot HSE06 single point in VASP, after one in r²SCAN+rVV10, 3 runs (12 atoms): 95 to 135 s each on 8 vCPUs (AMD EPYC).", "a crystal's HSE06 single point in VASP, after one in r²SCAN+rVV10 (12 atoms): 544 s on 16 vCPUs (AMD EPYC).", "a crystal's HSE06 single point in VASP, after one in r²SCAN+rVV10, 2 runs (12 atoms): 583 to 599 s each on 32 vCPUs (AMD EPYC).", "a crystal's r²SCAN+rVV10 relaxation in VASP, with steps from PET-MAD (12 atoms): 473 s on 16 vCPUs (AMD EPYC).", "a crystal's single points in VASP, in r²SCAN+rVV10, r²SCAN, PBEsol and the LDA, with Bader's charges by critic2 (12 atoms): 176 s on 16 vCPUs (AMD EPYC).", "a molecule's r²SCAN+rVV10 relaxation in VASP, and its single points in the other functionals (3 atoms): 457 s on 16 vCPUs (AMD EPYC)."]}